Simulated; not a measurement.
{"formula": "C10H10Cl6N2O2U", "space_group": "P-1", "property": "electric field gradients and quadrupole couplings", "method": {"name": "r²SCAN+rVV10", "program": "dft", "known_error": "In our tests on 74 crystals, 83 quadrupole couplings of various elements lay typically 10% from the measured ones, and within 25% four times in five, though small ones can be far off."}, "notes": ["The gradients are for atoms at rest. Vzz is the tensor's principal value of largest size. A coupling is the size of eQVzz/h, for the isotope's tabulated quadrupole moment Q (Stone, IAEA, INDC(NDS)-0833, 2021). A site's number counts its element's sites in the structure's order. The gradients are calculated with harder PAW data than usual, which can change the gradients at elements other than U by about a tenth.", "Spin–orbit coupling is left out, which can move the gradients at and beside U. In our tests it moved some heavy elements' by next to nothing, and Bi's in Bi₂Se₃ by over half.", "Our tests had no ²H, and no ¹⁴N in a molecule. Where water or a CH₃, NH₃ or NH₄ group turns, a measured coupling is an average, and can be far smaller.", "The remaining notes are on the crystal's structure and ground state.", "In a crystal of molecules, the gap in r²SCAN+rVV10 was typically 35 to 45% narrower than by G₀W₀ in our tests.", "With spin–orbit coupling a gap in r²SCAN+rVV10 is usually too narrow, so it needn't be nearer the real one than the gap without."], "caution": "Some of these results are doubtful; see the notes after them.", "structure": {"cell": {"a": 6.899, "b": 7.82, "c": 8.879, "alpha": 89.22, "beta": 73.73, "gamma": 73.05}, "sites": [["N", "2i", 0.4635, 0.7564, 0.2144], ["H", "2i", 0.1218, 0.7462, 0.5615], ["H", "2i", 0.2638, 0.9602, 0.3798], ["H", "2i", 0.3332, 0.4519, 0.9464], ["H", "2i", 0.4594, 0.6842, 0.7808], ["H", "2i", 0.4828, 0.1534, 0.8573], ["U", "1a", 0, 0, 0], ["C", "2i", 0.2385, 0.6985, 0.449], ["C", "2i", 0.3149, 0.8171, 0.3516], ["C", "2i", 0.3202, 0.5168, 0.4002], ["C", "2i", 0.4548, 0.4179, 0.8346], ["C", "2i", 0.4748, 0.4568, 0.257], ["O", "2i", 0.1745, 0.7885, 0.0201], ["Cl", "2i", 0.2245, 0.1666, 0.1167], ["Cl", "2i", 0.2475, 0.0054, 0.7124], ["Cl", "2i", 0.2383, 0.3627, 0.52]], "relaxed_in": "r²SCAN+rVV10", "starting_structure": "a measured one from the Crystallography Open Database"}, "values": {"sites": {"N": {"Vzz_1e21_V_per_m2": 1.81, "asymmetry": 0.73, "isotope": "14N", "quadrupole_coupling_size_MHz": 0.895, "highest_NQR_line_MHz": 0.835}, "H1": {"Vzz_1e21_V_per_m2": 2.69, "asymmetry": 0.07, "isotope": "2H", "quadrupole_coupling_size_MHz": 0.186, "highest_NQR_line_MHz": 0.143}, "H2": {"Vzz_1e21_V_per_m2": 2.68, "asymmetry": 0.08, "isotope": "2H", "quadrupole_coupling_size_MHz": 0.185, "highest_NQR_line_MHz": 0.143}, "H3": {"Vzz_1e21_V_per_m2": 2.64, "asymmetry": 0.06, "isotope": "2H", "quadrupole_coupling_size_MHz": 0.183, "highest_NQR_line_MHz": 0.14}, "H4": {"Vzz_1e21_V_per_m2": 2.66, "asymmetry": 0.06, "isotope": "2H", "quadrupole_coupling_size_MHz": 0.184, "highest_NQR_line_MHz": 0.141}, "H5": {"Vzz_1e21_V_per_m2": 2.97, "asymmetry": 0.14, "isotope": "2H", "quadrupole_coupling_size_MHz": 0.205, "highest_NQR_line_MHz": 0.161}, "U": {"Vzz_1e21_V_per_m2": 73.1, "asymmetry": 0.13, "Vzz_axis": "towards a neighbouring O"}, "C1": {"Vzz_1e21_V_per_m2": 3.37, "asymmetry": 0.26}, "C2": {"Vzz_1e21_V_per_m2": -3.85, "asymmetry": 0.99}, "C3": {"Vzz_1e21_V_per_m2": -4.4, "asymmetry": 0.27}, "C4": {"Vzz_1e21_V_per_m2": -3.86, "asymmetry": 0.96}, "C5": {"Vzz_1e21_V_per_m2": 3.62, "asymmetry": 0.36}, "O": {"Vzz_1e21_V_per_m2": 0.38, "asymmetry": 0.15, "isotope": "17O", "quadrupole_coupling_size_MHz": 0.235, "highest_NQR_line_MHz": 0.07}, "Cl1": {"Vzz_1e21_V_per_m2": -5.02, "asymmetry": 0.72, "isotope": "35Cl", "quadrupole_coupling_size_MHz": 9.93, "highest_NQR_line_MHz": 5.38}, "Cl2": {"Vzz_1e21_V_per_m2": -4.82, "asymmetry": 0.82, "isotope": "35Cl", "quadrupole_coupling_size_MHz": 9.53, "highest_NQR_line_MHz": 5.27}, "Cl3": {"Vzz_1e21_V_per_m2": 35.6, "asymmetry": 0.25, "isotope": "35Cl", "quadrupole_coupling_size_MHz": 70.2, "highest_NQR_line_MHz": 35.5}}}, "ground_state": {"method": "r²SCAN+rVV10", "program": "dft", "energy_above_hull_meV_per_atom": 196, "magnetic_order": "none"}, "notes_on_the_results": {"notes": ["Where the asymmetry is near 1, Vzz's sign and axis say little."]}, "run_times": {"this_property": ["r²SCAN+rVV10 single point with electric field gradients (31 atoms, 96 k-points, 800 eV cutoff): 93 s on 16 vCPUs (AMD EPYC)."]}}